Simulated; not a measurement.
{"defect": "interstitial H", "place": "1.8 Å into the amorphous SiO₂ from interface 2, 4H-SiC(1-100) under SiO₂", "stack": "SiO₂ on 4H-SiC(1-100)", "series": ["interstitial H in a stack of SiO₂ on 4H-SiC(1-100), by its depth at interface 2, 4H-SiC(1-100) under SiO₂"], "model": "The clean cell has 265 atoms and is 12.3 × 10.1 Å in the plane. It repeats 13 Å of 4H-SiC and 12 Å of amorphous SiO₂, with no vacuum. In the plane the 4H-SiC has r²SCAN's lattice constant (a = 3.078 Å). The film is one small, fully bonded network of about 2.2 g/cm³, which stands in for the glass. Interface 1 has seven Si–O, four C–Si and three C–O bonds to the film. Interface 2 has seven Si–O, five C–Si and two C–O bonds to the film. The cell is one of 48 networks that were annealed by switching bonds under a model of springs, with four H atoms on chosen sorts of site. The learned potential PET-MAD relaxed the lowest, and r²SCAN chose among eight for a low energy, a clean gap, a small field in the channel and a usual density. The cell was aged until 47 anneals and pushes with PET-MAD proposed nothing that r²SCAN put 0.01 eV lower. r²SCAN then relaxed its atoms and its period. A real interface has many local structures, and this is only one.", "method": "Plane-wave PAW DFT in our DFT code, with waves that fade out about a cutoff of 510 eV and end at 561, the one k-point (¼, ¼, ¼) and 0.01 eV of Gaussian smearing. The meta-GGA r²SCAN and the screened hybrid HSE06 each relaxed all the atoms, at a fixed lattice. The learned potential PET-MAD, which knows no charge, relaxed 152 starts near this site and proposed 32 forms. Rough neutral single points, and then the relaxed states' orbitals, suggested which charges could be stable with the Fermi level between about -1.6 and 4.7 eV on HSE06's scale below. No charge past ±4 was tried, nor past ±2 in a cell that differs from the clean one only by an O atom or an added H. r²SCAN relaxed the likeliest forms, and some that were built by rule, with the charge +1, 0 or −1. In each charge that it held, it also relaxed any new form among the lowest two that another learned potential found from those forms and 32 or more distortions. That search had two rounds, whose starts and forms are counted together, repeats included. The second had more and other distortions, and handed up to twice as many forms to r²SCAN. HSE06 relaxed the lowest of them and further starts, with the charge +1, 0 or −1. Each charge's lowest state was then solved again, in every functional, with a free spin and a search for lower electronic states. A charge counts only if it stays at the defect. Its periodic images are removed by this study's own solution of Komsa and Pasquarello's model, with a Gaussian charge and a fitted dipole between layers of calculated permittivity, lined up at the far atoms. As a check, HSE06 relaxed each state again in a cell of twice the area, without that search. A layer's band edges are calculated apart, in the same functional on a k-mesh, and lined up by the potential at its inner atoms. They are the bulk material's, and lack a thin layer's confinement, though a monolayer's are those of the lone sheet. A crystal's have r²SCAN's shift from spin–orbit coupling, which nothing else has, and a glass's lie in the tails of its bands. No energy has vibrations or temperature.", "known_errors": "Against 10 measured levels of dangling bonds at Si and SiC under SiO₂, HSE06 was 0.58 eV off on average (28% of the gap). That failed our check, as it did no better between like cases than predicting no change. On Si its +1/0 levels were on average 0.31 eV too low (28%), and its 0/−1 levels 0.13 eV too high (12%). On SiC those of a C adatom over a second-layer C, which may not be the measured centre, were 2.01 eV too high (62%). On the hollow site, which was tried afterwards, its +1/0 level was 0.43 eV too low (13%), and its 0/−1 level 0.92 eV too high (28%). Against 46 measured levels of main-group defects in bulk crystals, placed in the middle of such stacks' channels, HSE06 gave a value for 43, and was 0.13 eV off on average (7% of the gap). That missed our marks, but beat predicting no change between like cases. Against 24 measured levels of transition metals placed likewise, HSE06 was 0.18 eV off on average (13% of the gap). That passed our check. Against 9 measured levels in insulators, which are less surely assigned, HSE06 gave a value for 7, and was 0.54 eV off on average (8% of the insulator's calculated gap), mostly too low. That missed our marks, but beat predicting no change between like cases. Against 36 measured valence offsets at insulators, HSE06 was 0.73 eV off on average (36% of their size), mostly too low. That missed our marks, but beat predicting no change between like cases. HSE06's isotropic hyperfine couplings were a median of 22% from 9 measured ones. That missed our marks, but beat predicting no change between like cases. A 4×4 k-mesh moved r²SCAN's formation energies of seven defects by up to 0.03 eV (about 1%) in a stack on Si that is 12 Å wide, and a Si vacancy's by 0.18 eV (about 5%) in one of 11 Å. The search for forms had one round unless the method says two, and it can miss a lower one, above all in a glass. After one round, a harder search put some charge over 0.1 eV lower in r²SCAN in 18 of 70 random defects, by 0.55 eV on average (19% of those formation energies) and up to 1.3. After two, a third round did so in 8 of 50 others, by 0.47 eV on average (23% of those formation energies) and up to 1.0. A state with fewer than two unpaired electrons had our DFT code's light search for lower electronic states, and its standard one lowered none of 180 such states. In 139 defects, VASP's r²SCAN levels on the same structures differed by 0.02 eV on average (0.8% of the first layer's HSE06 gap).", "notes": ["In HSE06's charge 0 the H is no atom or hydride, but still a proton on an anion, and each electron beyond charge +1 lies on the stack's own atoms beside it.", "A cell of twice the area moves HSE06's energy of charge −1 by +0.25 eV, so the values aren't converged to better than that.", "The defect may have further levels in its own layer's wider gap, since a charge whose orbital lies in the bands of 4H-SiC can't be kept on it here.", "In charge −1 it lies 0.7 Å into the amorphous SiO₂ from interface 2, 4H-SiC(1-100) under SiO₂."], "conventions": "Edges, levels and orbitals count from each functional's own valence edge of 4H-SiC, where that layer comes nearest to the defect. A formation energy has the Fermi level there, and exchanges atoms with H₂ molecules. Atoms keep their numbers in the clean stack. The near atoms' places count from the defect's centre, with z across the layers. Each is at its periodic image nearest that, so a bond may cross the cell's edge. An IAO charge is an atom's charge in our DFT code's intrinsic atomic orbitals. A distortion includes any shift of whole layers against each other, which so small a cell can exaggerate.", "band_edges_eV": {"HSE06": {"4H-SiC": {"valence": 0.0, "conduction": 3.13}, "amorphous SiO₂": {"valence": -2.45, "conduction": 5.02}}, "HISS": {"4H-SiC": {"valence": 0.0, "conduction": 3.67}, "amorphous SiO₂": {"valence": -2.76, "conduction": 5.78}}, "TASK": {"4H-SiC": {"valence": 0.0, "conduction": 2.96}, "amorphous SiO₂": {"valence": -2.25, "conduction": 6.25}}, "r²SCAN": {"4H-SiC": {"valence": 0.0, "conduction": 2.6}, "amorphous SiO₂": {"valence": -2.02, "conduction": 4.34}}, "G₀W₀ from HSE06, in the bulk crystal, on HSE06's scale, with no like correction to the defect's levels": {"known_error": "G₀W₀'s edges aren't shown to be better than the hybrids'. It has no vertex terms or vibrations, its gap of Si is 1.41 eV, or 26% over the 1.12 measured at room temperature, and a start from r²SCAN made seven crystals' gaps 6 to 15% narrower.", "4H-SiC": {"valence": -0.68, "conduction": 3.01}}}, "lowest held charges as the Fermi level rises through the gap of 4H-SiC": {"HSE06": ["+1", "0", "−1"], "HISS": ["+1", "0", "−1"], "TASK": ["+1", "0", "−1"], "r²SCAN": ["+1", "0", "−1"]}, "charge_transition_levels": [{"charges": "+1/0", "eV": {"HSE06": 0.93, "HISS": 1.12, "TASK": 0.17, "r²SCAN": 0.33}, "against 4H-SiC": {"in the gap": ["HSE06", "HISS", "TASK", "r²SCAN"]}, "in_HSE06": {"both_charges_can_be_the_lowest": true, "that without the shift of the whole 4H-SiC against the rest": 6.7, "note": "The two charges differ in their bonds, so the distortion and any relaxation energy include that rebonding, which may have a barrier.", "from the edges of 4H-SiC, eV": {"over_valence": 0.93, "under_conduction": 2.2}, "from the edges of amorphous SiO₂, eV": {"over_valence": 3.38, "under_conduction": 4.09}, "eV in a cell of twice the area": 1.02}}, {"charges": "0/−1", "eV": {"HSE06": 0.95, "HISS": 1.41, "TASK": 0.49, "r²SCAN": 0.55}, "against 4H-SiC": {"in the gap": ["HSE06", "HISS", "TASK", "r²SCAN"]}, "in_HSE06": {"both_charges_can_be_the_lowest": true, "mass_weighted_distortion_angstrom_root_u": 6.0, "note": "The two charges differ in their bonds, so the distortion and any relaxation energy include that rebonding, which may have a barrier.", "from the edges of 4H-SiC, eV": {"over_valence": 0.95, "under_conduction": 2.18}, "from the edges of amorphous SiO₂, eV": {"over_valence": 3.4, "under_conduction": 4.07}, "at the fixed atoms of charge 0": {"vertical_level_eV": 2.52, "relaxation_energy_eV": 1.57}, "eV in a cell of twice the area": 1.13}}], "U = E(q+1) + E(q−1) − 2E(q), in eV, by q": {"0": {"HSE06": 0.02, "HISS": 0.29, "TASK": 0.33, "r²SCAN": 0.23}}, "charge_states": [{"charge": "+1", "formation_energy_eV": {"HSE06": -0.95, "HISS": -1.28, "r²SCAN": -0.49}, "in_HSE06": {"net_spin_moment_mu_B": 0, "atoms": [{"atom": "H266", "bonds_angstrom": {"O234": 1.021}, "iao_charge": 0.39}], "new_bonds_angstrom": {"O234–H266": 1.02}, "largest_move_of_a_host_atom_angstrom": {"within 5 Å": 0.16, "beyond": 0.03}, "included_correction_for_periodic_images_eV": 0.16, "near_atoms_angstrom": {"H266": [-0.18, -0.02, 0.49], "O234": [0.04, -1.01, 0.6], "O248": [-0.29, 1.5, 0.64], "Si168": [1.52, -1.46, -0.26], "O262": [1.75, -0.34, -1.33], "C6": [-0.3, -1.46, 2.05], "Si193": [1.14, 1.96, 1.39], "O258": [-2.42, -0.94, -0.72], "Si196": [-1.8, 1.86, 1.34], "O255": [-0.94, 0.01, -2.79], "O252": [2.67, -1.19, 0.81], "O256": [2.54, 1.63, 0.65], "Si175": [-1.85, -1.23, -2.21], "O264": [-2.98, 1.17, 0.49], "O241": [1.27, -2.91, -0.9], "Si23": [1.17, -0.79, 3.05], "C24": [1.13, 1.1, 3.03]}}, "change of HSE06's formation energy in a cell of twice the area, eV": -0.01, "higher_forms_without_the_electronic_search": {"r²SCAN": [{"eV_higher": 0.24, "net_spin_moment_mu_B": 0, "new_bonds_angstrom": {"O213–H266": 0.98}}, {"eV_higher": 0.61, "net_spin_moment_mu_B": 0, "new_bonds_angstrom": {"O258–H266": 0.98}}, {"eV_higher": 1.34, "net_spin_moment_mu_B": 0, "new_bonds_angstrom": {"Si191–O202": 1.8, "O213–H266": 0.97}, "broken_bonds_angstrom": {"Si191–O213": 2.75}}]}}, {"charge": "0", "formation_energy_eV": {"HSE06": -0.02, "HISS": -0.16, "r²SCAN": -0.16}, "in_HSE06": {"net_spin_moment_mu_B": 1, "atoms": [{"atom": "H266", "bonds_angstrom": {"O234": 0.969}, "iao_charge": 0.39}, {"atom": "C6", "bonds_angstrom": {"Si18": 1.835, "Si23": 1.838, "Si4": 1.853}, "bond_angles_degrees": [114.3, 116.4, 117.8], "iao_charge": -0.85, "iao_charge_in_the_clean_stack": -0.58}, {"atom": "O234", "bonds_angstrom": {"H266": 0.969, "Si168": 1.617}, "bond_angles_degrees": [121.9], "iao_charge": -0.83, "iao_charge_in_the_clean_stack": -0.66}], "new_bonds_angstrom": {"O234–H266": 0.97}, "broken_bonds_angstrom": {"C6–O234": 2.64}, "largest_move_of_a_host_atom_angstrom": {"within 5 Å": 0.85, "beyond": 0.64}, "hirshfeld_spins": {"C6": 0.58}, "hyperfine_couplings_MHz": [{"atom": "C6", "isotope": "C-13", "isotropic": 103.0, "principal_values": [37.7, 37.8, 233.5]}, {"atom": "O234", "isotope": "O-17", "isotropic": -36.7, "principal_values": [-54.4, -27.8, -27.8]}, {"atom": "Si18", "isotope": "Si-29", "isotropic": 34.3, "principal_values": [33.2, 33.6, 36.2]}, {"atom": "Si23", "isotope": "Si-29", "isotropic": 34.1, "principal_values": [32.8, 33.8, 35.7]}], "localised_orbitals": [{"eV": 2.43, "spin": "down", "filling": 0.0, "share_on_the_near_atoms": 0.64, "largest_shares": {"C6": 0.51}}], "included_correction_for_periodic_images_eV": 0.0, "near_atoms_angstrom": {"H266": [0.0, 0.0, 0.0], "O234": [0.18, -0.94, -0.16], "O248": [-0.32, 1.58, 0.65], "Si168": [1.67, -1.49, -0.46], "Si193": [1.1, 1.97, 1.4], "O258": [-2.49, -1.0, -0.76], "O255": [-0.72, -0.03, -2.7], "C6": [-0.45, -1.53, 2.34], "O262": [2.38, -0.58, -1.53], "Si196": [-1.81, 1.85, 1.35], "Si175": [-1.69, -1.26, -2.15], "O252": [2.68, -1.22, 0.78], "O256": [2.5, 1.61, 0.65], "O264": [-2.97, 1.14, 0.49], "Si23": [1.09, -0.79, 3.02], "C24": [1.09, 1.11, 3.04], "O241": [1.41, -3.01, -1.0], "Si18": [-1.99, -0.78, 2.99], "Si4": [-0.47, -3.35, 2.04]}}, "change of HSE06's formation energy in a cell of twice the area, eV": 0.08, "higher_forms_without_the_electronic_search": {"r²SCAN": [{"eV_higher": 0.23, "net_spin_moment_mu_B": 1, "new_bonds_angstrom": {"O234–H266": 0.97}, "broken_bonds_angstrom": {"C6–O234": 2.74}}, {"eV_higher": 0.29, "net_spin_moment_mu_B": 1, "new_bonds_angstrom": {"O234–H266": 0.96}, "broken_bonds_angstrom": {"C6–O234": 2.52}}, {"eV_higher": 0.56, "net_spin_moment_mu_B": 1, "new_bonds_angstrom": {"C6–H266": 1.1, "Si175–O234": 1.85}, "broken_bonds_angstrom": {"C6–O234": 2.98}}, {"eV_higher": 2.17, "net_spin_moment_mu_B": 1, "new_bonds_angstrom": {"O213–H266": 0.97}, "broken_bonds_angstrom": {"Si4–O213": 2.58}}, {"eV_higher": 2.42, "net_spin_moment_mu_B": 1}]}}, {"charge": "−1", "formation_energy_eV": {"HSE06": 0.93, "HISS": 1.26, "r²SCAN": 0.39}, "in_HSE06": {"net_spin_moment_mu_B": 0, "atoms": [{"atom": "H266", "bonds_angstrom": {"C6": 1.102}, "iao_charge": 0.23}, {"atom": "C6", "bonds_angstrom": {"H266": 1.102, "Si18": 1.854, "Si23": 1.857, "Si4": 1.881}, "bond_angles_degrees": [106.1, 106.6, 107.3, 109.6, 113.1, 113.7], "iao_charge": -1.04, "iao_charge_in_the_clean_stack": -0.58}, {"atom": "O234", "bonds_angstrom": {"Si168": 1.592, "Si175": 1.798}, "bond_angles_degrees": [134.6], "iao_charge": -0.94, "iao_charge_in_the_clean_stack": -0.66}], "new_bonds_angstrom": {"C6–H266": 1.1, "Si175–O234": 1.8}, "broken_bonds_angstrom": {"C6–O234": 2.98}, "largest_move_of_a_host_atom_angstrom": {"within 5 Å": 1.39, "beyond": 0.79}, "included_correction_for_periodic_images_eV": 0.13, "near_atoms_angstrom": {"O234": [-0.01, -0.99, -0.72], "H266": [-0.49, -1.08, 1.14], "O248": [-0.36, 1.6, 0.66], "Si168": [1.49, -1.53, -0.64], "Si193": [1.06, 1.95, 1.37], "Si175": [-1.37, -1.21, -1.88], "C6": [-0.48, -1.47, 2.17], "O252": [2.29, -1.16, 0.74], "O258": [-2.43, -1.06, -0.58], "O255": [-0.66, 0.05, -2.81], "Si196": [-1.83, 1.85, 1.34], "O256": [2.48, 1.62, 0.64], "O262": [2.47, -0.77, -1.62], "O264": [-3.02, 1.16, 0.51], "Si23": [1.03, -0.8, 3.02], "C24": [1.06, 1.1, 3.04], "O241": [1.4, -3.13, -1.04], "Si18": [-2.0, -0.79, 3.0], "Si4": [-0.5, -3.34, 2.02]}}, "change of HSE06's formation energy in a cell of twice the area, eV": 0.25, "higher_forms_without_the_electronic_search": {"r²SCAN": [{"eV_higher": 0.57, "net_spin_moment_mu_B": 0, "new_bonds_angstrom": {"O234–H266": 1.04}, "broken_bonds_angstrom": {"C6–O234": 2.67}}, {"eV_higher": 2.78, "net_spin_moment_mu_B": 0, "new_bonds_angstrom": {"Si168–H266": 1.62}}, {"eV_higher": 3.19, "net_spin_moment_mu_B": 0, "new_bonds_angstrom": {"Si3–H266": 1.53}}, {"eV_higher": 3.37, "net_spin_moment_mu_B": 0, "new_bonds_angstrom": {"Si18–H266": 1.68, "Si182–H266": 1.71}}, {"eV_higher": 3.42, "net_spin_moment_mu_B": 0, "new_bonds_angstrom": {"Si168–H266": 1.65, "Si175–H266": 1.68}}]}}], "agreement_of_the_functionals": {"formation_energies_of_one_sign": "3 of 3"}, "run_times": ["r²SCAN relaxation in our DFT code, 32 runs (265 to 266 atoms): 40 to 1,050 s each on 16 vCPUs (AMD EPYC, AMD EPYC 9755, Intel Xeon).", "search of the defect's forms with the learned potential PET-MAD, 2 runs (266 atoms): 915 to 1,112 s each on 16 vCPUs (AMD EPYC).", "r²SCAN single point with a search for lower states in our DFT code, 4 runs (265 to 266 atoms): 95 to 224 s each on 16 vCPUs (AMD EPYC, AMD EPYC 9755).", "r²SCAN rough single points on the proposed forms in our DFT code, 6 runs (266 atoms): 77 to 206 s each on 16 vCPUs (AMD EPYC, Intel Xeon).", "relaxations with a learned potential, and not DFT, 6 runs (266 atoms): 10 to 19 s each on one shared H100.", "HSE06 relaxation in our DFT code, 4 runs (265 to 266 atoms): 242 to 716 s each on 16 vCPUs (AMD EPYC, Intel Xeon, Intel Xeon 6975P-C, Intel Xeon Platinum 8488C).", "HSE06 single point with a search for lower states in our DFT code (265 atoms): 29 s on one H200.", "HSE06 single point with a search for lower states in our DFT code, 5 runs (266 atoms): 406 to 1,262 s each on 32 vCPUs (AMD EPYC, Intel Xeon).", "HISS single point with a search for lower states in our DFT code, 3 runs (266 atoms): 434 to 1,452 s each on 32 vCPUs (AMD EPYC, Intel Xeon).", "HISS single point with a search for lower states in our DFT code (265 atoms): 60 s on one H100.", "TASK single point with a search for lower states in our DFT code, 4 runs (265 to 266 atoms): 78 to 355 s each on 16 vCPUs (AMD EPYC, Intel Xeon).", "HSE06 relaxation in our DFT code, 2 runs (530 to 531 atoms): 26 to 54 s each on one H100.", "HSE06 relaxation in our DFT code, 2 runs (531 atoms): 774 to 1,520 s each on 32 vCPUs (Intel Xeon)."]}